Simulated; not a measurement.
{"formula": "Rb2HfI4Br2", "space_group": "I4/mmm", "property": "orbital make-up of the electronic states", "method": {"name": "r²SCAN+rVV10, with Löwdin's projections of the states", "program": "our DFT code", "known_error": "In our tests on 61 crystals, our DFT code and VASP agreed within 0.05 eV on a centre and 1 point on a share nine times in ten, but another choice of orbitals often changes a share by 10 to 60% of itself, and typically moves a centre by 0.1 eV, or by 0.3 for an early metal's d and 0.7 for a metal's p."}, "notes": ["Our DFT code projects the states on free atoms' orbitals, made orthogonal by Löwdin's method, and our own script averages over energy, so counts and shares are approximate.", "A shell's centre is the mean energy of the middle 80% of its filled states, over all its element's atoms, and its marks are the means around their 10% and 90% points. Its count includes its share of the bonds, so a formally empty shell has one too.", "Energies are from the valence-band top, and states are counted down to −17 eV. A shell may have gaps between its marks, so its centre is a mean and needn't be a level. Weight in a distant band can pull a mark far out, and the centre too.", "The shares of the highest filled and the lowest empty state are means over any states that are degenerate with them. Those within 0.3 eV can differ, since a flatter band nearby can outweigh that state.", "The rest of the states lies in shells that aren't named, such as most elements' outer s, or in no orbital, as between the atoms. Most metals' empty p shells aren't projected on, so their neighbours' counts and shares take in part of that weight.", "These states are calculated without spin–orbit coupling, which would split Br 4p, Hf 5d, I 5p and Rb 4p.", "The remaining notes are on the crystal's structure and ground state.", "The gap of a halide in r²SCAN+rVV10 is typically 25 to 35% too narrow, by our tests.", "With spin–orbit coupling a gap in r²SCAN+rVV10 is usually too narrow, so it needn't be nearer the real one than the gap without."], "structure": {"cell": {"a": 8.149, "c": 10.539}, "sites": [["Rb", "4d", 0, 0.5, 0.25], ["Hf", "2a", 0, 0, 0], ["I", "8h", 0.2479, 0.2479, 0], ["Br", "4e", 0, 0, 0.2443]], "relaxed_in": "r²SCAN+rVV10", "starting_structure": "a calculated one, made by putting other elements into a structure from the Materials Project or the Crystallography Open Database and relaxing it with the learned potential PET-OMat"}, "values": {"filled_shells": {"Rb 4p": {"electrons_per_atom": 6.0, "centre_eV": -10.21, "lower_mark_eV": -10.2, "upper_mark_eV": -10.2}, "Hf 5d": {"electrons_per_atom": 2.6, "centre_eV": null, "lower_mark_eV": null, "upper_mark_eV": -1.7}, "I 5p": {"electrons_per_atom": 5.4, "centre_eV": -1.48, "lower_mark_eV": -2.9, "upper_mark_eV": -0.5}, "Br 4p": {"electrons_per_atom": 5.4, "centre_eV": -2.11, "lower_mark_eV": -3.4, "upper_mark_eV": -0.6}}, "shares_within_0.3_eV_of_the_valence_band_top_percent": {"I 5p": 93, "Br 4p": 6, "the rest": 1}, "shares_within_0.3_eV_of_the_conduction_band_bottom_percent": {"Hf 5d": 78, "I 5p": 14, "the rest": 8}, "shares_of_the_highest_filled_state_percent": {"I 5p": 100}, "shares_of_the_lowest_empty_state_percent": {"Hf 5d": 79, "I 5p": 14, "the rest": 7}}, "ground_state": {"method": "r²SCAN+rVV10", "program": "our DFT code", "energy_above_hull_meV_per_atom": 8, "magnetic_order": "none"}, "notes_on_the_results": {"notes": ["Part of Hf 5d lies far down, among the s bands, which pull its lower mark down to −10.0 eV, and can pull its centre too, which comes out at −3.02 eV, so neither is given as a value.", "The highest energy at which Rb 4p holds most of the states is −10.15 eV, and the next band begins 5.75 eV above that.", "The remaining notes are on the crystal's structure and ground state.", "The crystal's relaxation began in space group I4/m with 9 atoms in the primitive cell, and ended within 0.03 Å of the higher symmetry of space group I4/mmm."]}, "run_times": {"this_property": ["Our DFT code, r²SCAN+rVV10 single point with density of states (9 atoms, 5×5×5 k-mesh, 10×10×10 k-mesh for the density of states): 48 s on 16 vCPUs (Intel Xeon)."]}}